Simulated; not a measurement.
{"material": "amorphous SiO₂/largely crystalline HfO₂ with an oxide layer of 75% Sc and 25% Ta", "family": "dipole layers between amorphous silica and largely crystalline hafnia", "design": {"dopant": "Ta", "codopant": "Sc", "share": 75}, "added_cations_1e14_per_cm2": {"Sc": 5.44, "Ta": 1.81}, "method": "Learned potentials made this structure. NEP89 quenched the two films, and PET-MAD relaxed them, and then, with every mass set to 25 u, melted the middle of the stack at 5000 K, held it at 3200 K for 4.5 ps, cooled it to 1400 K in 9 ps and then to 100 K, and relaxed it. r²SCAN at 500 eV (PAW, Γ point, dipole correction) then relaxed it for up to 12 steps, towards 0.12 eV/Å. Atoms tagged 0 stayed where the potentials put them, and those tagged 2 moved as one body. The undoped stacks' and crystalline oxides' values were calculated beforehand in the DFT code, with the same PAW files. A threshold shift is the vacuum step of a blank, which is the same stack with a layer of HfO₂, less this stack's.", "check_against_measurements": "This method missed its check: for six elements, differences between mean shifts were 0.32 V off, where 0.25 was allowed and predicting no change gives 0.44. That supports a large change's direction, and not its size. The other quantities are unchecked. Measured with Sc alone, in other stacks: −0.05 V for a whole film of its oxide, with fixed charge taken out (Adachi et al., ECS Transactions 11(4), 157, 2007).", "limits": "There is no silicon channel, gate metal or fixed charge, and the layer was put at the interface by hand. The potentials have no explicit long-range electrostatics. PET-MAD's energies favour large dipoles more than r²SCAN's do, so it probably exaggerates differences between layers. The slab's free faces can set its gap. The melt's height is fixed by an assumed volume for each oxide, which the added thickness mostly repeats.", "note": "This is one small glass. Its step scatters from glass to glass by 0.6 to 1.2 V, depending on the layer, so only the mean of many is a prediction. A state's shares are as the DFT code divides it among the atoms, and another division would give other shares.", "zero_of_the_shifts": "The blank only adds HfO₂ to HfO₂, which should shift nothing, yet its vacuum step lies 0.26 ± 0.05 V from that of the stack with no layer, for an unknown cause. So the zero of these shifts is unsure by about that much, and those from the blank were mostly more negative than the measured ones. This layer's mean shift is negative from the blank and positive from the stack with no layer, so the calculation doesn't show which way it moves a threshold.", "threshold_shift_of_all_cells_V": {"mean": -0.131, "standard_error": 0.081, "cells": 126, "mean_from_the_stack_with_no_layer": 0.129}, "r2SCAN": {"vacuum_step_hafnia_less_silica_eV": -0.777, "slab_gap_eV": 4.099, "highest_filled_state_shares": {"Si": 0.0, "O": 0.95, "Hf": 0.05, "Ta": 0.0, "Sc": 0.0}, "lowest_empty_state_shares": {"Si": 0.0, "O": 0.36, "Hf": 0.28, "Ta": 0.19, "Sc": 0.16}, "threshold_shift_V": -0.751, "largest_force_left_eV_per_angstrom": 0.214, "dopants": {"Sc": {"effective_coordination_number": 4.49, "oxygen_bond_angstrom": 2.065, "share_of_its_oxygens_on_Si": 0.26, "share_of_its_oxygens_on_Hf": 0.65}, "Ta": {"effective_coordination_number": 4.36, "oxygen_bond_angstrom": 1.891, "share_of_its_oxygens_on_Si": 0.12, "share_of_its_oxygens_on_Hf": 0.62}}, "Si_O_Si_bridges": 44, "oxygens_on_one_Si": 8, "O_O_bonds": 0}, "structure_from_the_learned_potentials": {"cell_angstrom": [10.5, 10.5, 29.0], "elements": "Si O O O O O O O O O Si O Si O O Si Si Si O O O O Si O O O O O Si O O Si O O O Si Si O O O O O O O O Si O Si O O Si Si Si O Si Si Si Si O O Si O O Si O O O Si O O Si O O O Hf Hf Hf O O Hf Hf O O O O Hf O O O Hf O O Hf O O O Hf O O Hf Hf Hf O Hf O O O O Hf O Hf O O O Hf Hf O O O O Hf O Hf O Hf O O O O Hf O O O O O O O Hf O O O O Hf Hf O Ta O O O Sc Sc Sc O Ta O O O Sc O Sc O O O O O Sc", "tags": "1011111110001011000010010010010011111100010010001011111110001100110001112112111111112222111212121212212112212222211121222121221212221121112112221111111111111111111111", "positions_angstrom": [[6.678, 4.089, 11.482], [1.604, 3.578, 8.665], [9.091, 1.703, 9.483], [10.238, 2.011, 11.891], [7.353, 5.493, 12.115], [8.258, 9.848, 10.056], [9.437, 9.696, 12.49], [10.099, 4.006, 10.278], [5.3, 9.152, 10.776], [5.848, 6.997, 9.028], [1.526, 3.075, 7.132], [8.261, 9.441, 5.4], [9.326, 2.665, 10.731], [1.726, 1.472, 7.066], [9.899, 6.567, 11.778], [0.662, 7.069, 10.882], [8.939, 3.014, 6.047], [4.393, 4.19, 7.074], [9.164, 0.213, 7.524], [5.529, 4.785, 6.015], [2.474, 2.026, 12.154], [5.599, 0.946, 6.229], [9.341, 0.075, 5.906], [7.688, 7.969, 11.803], [7.541, 5.536, 7.585], [2.897, 3.779, 6.468], [3.643, 5.548, 13.197], [0.413, 10.182, 5.644], [8.28, 0.438, 8.844], [10.422, 9.232, 15.078], [4.138, 5.215, 8.306], [7.196, 8.347, 6.033], [0.96, 6.076, 9.626], [6.87, 10.228, 12.434], [1.103, 0.484, 10.357], [10.145, 10.248, 13.829], [1.465, 9.603, 9.55], [7.878, 3.041, 11.331], [1.435, 9.415, 7.884], [3.192, 10.084, 5.996], [8.231, 4.339, 5.343], [7.257, 8.71, 15.291], [5.116, 2.912, 7.769], [6.744, 0.899, 8.559], [8.364, 6.553, 9.759], [7.1, 5.345, 6.025], [7.702, 2.66, 7.07], [7.386, 6.855, 8.529], [2.951, 9.289, 10.046], [7.171, 6.848, 5.345], [1.091, 4.476, 9.886], [5.034, 5.705, 9.534], [1.154, 1.196, 11.854], [9.646, 0.971, 17.171], [4.356, 10.096, 9.844], [8.338, 6.592, 11.37], [8.09, 9.521, 11.642], [1.708, 10.411, 6.628], [7.702, 8.119, 7.562], [9.097, 1.572, 5.255], [2.979, 5.69, 11.753], [2.161, 4.44, 11.124], [4.488, 10.1, 8.225], [6.295, 1.896, 7.367], [0.462, 8.509, 10.218], [9.062, 0.708, 14.648], [5.653, 8.899, 6.05], [4.717, 10.113, 6.616], [10.487, 3.394, 6.558], [4.467, 1.074, 10.465], [5.47, 9.329, 12.39], [4.108, 6.188, 10.732], [4.642, 5.954, 23.745], [8.942, 8.499, 19.712], [1.388, 9.227, 16.813], [6.081, 9.457, 22.218], [5.899, 7.697, 16.361], [4.527, 1.973, 15.104], [2.128, 0.401, 17.468], [5.419, 10.073, 18.493], [10.195, 7.127, 18.83], [9.962, 6.289, 16.986], [6.22, 2.825, 20.146], [3.538, 5.594, 19.542], [2.2, 5.956, 23.694], [0.831, 2.456, 22.213], [9.893, 9.456, 23.745], [4.966, 0.707, 21.927], [0.849, 5.961, 20.055], [0.606, 4.842, 16.176], [9.994, 8.963, 17.564], [10.215, 7.706, 21.93], [2.275, 0.901, 19.496], [4.967, 7.705, 21.931], [1.045, 0.28, 13.231], [10.216, 4.207, 21.929], [8.627, 9.675, 16.218], [2.2, 2.457, 23.686], [1.463, 6.166, 15.07], [8.747, 4.205, 23.322], [6.084, 2.456, 22.223], [5.005, 4.184, 19.199], [9.893, 5.956, 23.744], [7.106, 7.527, 19.595], [6.342, 9.36, 20.131], [4.966, 4.205, 21.93], [2.242, 0.704, 21.731], [3.478, 2.806, 19.455], [0.832, 5.957, 22.219], [2.201, 9.46, 23.691], [3.494, 4.204, 23.319], [7.452, 2.459, 23.701], [7.494, 4.202, 21.738], [5.292, 7.915, 13.131], [1.944, 4.226, 19.569], [8.018, 3.706, 19.736], [7.494, 0.712, 21.738], [8.838, 1.955, 19.584], [7.493, 7.706, 21.737], [4.642, 9.455, 23.742], [3.494, 0.704, 23.316], [5.377, 1.505, 17.791], [6.081, 5.955, 22.221], [6.138, 5.809, 20.117], [3.496, 7.704, 23.32], [7.451, 9.46, 23.691], [2.585, 9.05, 15.205], [2.244, 4.208, 21.732], [7.478, 7.293, 17.618], [8.746, 7.706, 23.321], [9.895, 2.455, 23.742], [10.215, 0.706, 21.927], [5.142, 7.888, 18.407], [8.697, 5.739, 19.292], [4.642, 2.454, 23.745], [1.015, 2.474, 20.081], [7.536, 10.151, 17.892], [9.252, 0.06, 19.158], [7.452, 5.957, 23.693], [4.422, 6.827, 15.345], [6.865, 4.06, 18.069], [2.244, 7.706, 21.736], [0.831, 9.456, 22.217], [8.747, 0.706, 23.321], [4.457, 10.409, 13.138], [9.204, 2.36, 15.959], [9.346, 3.796, 17.179], [6.054, 4.541, 10.049], [1.81, 7.832, 18.215], [8.023, 5.454, 17.055], [4.369, 1.851, 12.234], [2.795, 7.209, 14.277], [1.68, 4.284, 17.63], [5.56, 2.741, 16.464], [0.04, 3.218, 14.993], [0.677, 10.146, 19.789], [5.031, 9.62, 16.489], [3.318, 7.624, 19.542], [7.352, 2.707, 15.665], [3.957, 0.016, 15.12], [1.924, 6.966, 11.954], [4.57, 4.129, 17.145], [6.794, 5.88, 15.454], [5.552, 3.586, 12.491], [3.672, 9.884, 19.518], [5.592, 6.04, 13.818]]}, "structure_after_r2SCAN": {"cell_angstrom": [10.5, 10.5, 29.0], "elements": "Si O O O O O O O O O Si O Si O O Si Si Si O O O O Si O O O O O Si O O Si O O O Si Si O O O O O O O O Si O Si O O Si Si Si O Si Si Si Si O O Si O O Si O O O Si O O Si O O O Hf Hf Hf O O Hf Hf O O O O Hf O O O Hf O O Hf O O O Hf O O Hf Hf Hf O Hf O O O O Hf O Hf O O O Hf Hf O O O O Hf O Hf O Hf O O O O Hf O O O O O O O Hf O O O O Hf Hf O Ta O O O Sc Sc Sc O Ta O O O Sc O Sc O O O O O Sc", "tags": "1011111110001011000010010010010011111100010010001011111110001100110001112112111111112222111212121212212112212222211121222121221212221121112112221111111111111111111111", "positions_angstrom": [[6.742, 4.088, 11.425], [1.604, 3.578, 8.665], [9.122, 1.649, 9.501], [10.381, 2.207, 11.777], [7.458, 5.457, 12.029], [8.125, 9.791, 9.98], [9.413, 9.8, 12.222], [9.939, 4.08, 10.072], [5.254, 9.05, 10.78], [5.848, 6.997, 9.028], [1.526, 3.075, 7.132], [8.261, 9.441, 5.4], [9.33, 2.703, 10.669], [1.726, 1.472, 7.066], [9.949, 6.604, 11.729], [0.669, 7.125, 10.785], [8.939, 3.014, 6.047], [4.393, 4.19, 7.074], [9.164, 0.213, 7.524], [5.529, 4.785, 6.015], [2.581, 2.104, 12.08], [5.599, 0.946, 6.229], [9.341, 0.075, 5.906], [7.68, 7.943, 11.817], [7.541, 5.536, 7.585], [2.897, 3.779, 6.468], [3.459, 5.402, 13.128], [0.413, 10.182, 5.644], [8.28, 0.438, 8.844], [10.406, 9.24, 14.771], [4.138, 5.215, 8.306], [7.196, 8.347, 6.033], [0.893, 6.136, 9.5], [6.762, 10.166, 12.426], [1.16, 0.592, 10.253], [10.143, 10.289, 13.563], [1.482, 9.66, 9.53], [7.874, 2.963, 11.319], [1.435, 9.415, 7.884], [3.192, 10.084, 5.996], [8.231, 4.339, 5.343], [7.261, 8.527, 14.851], [5.116, 2.912, 7.769], [6.744, 0.899, 8.559], [8.401, 6.611, 9.729], [7.1, 5.345, 6.025], [7.702, 2.66, 7.07], [7.386, 6.855, 8.529], [2.948, 9.327, 10.052], [7.171, 6.848, 5.345], [0.962, 4.536, 9.78], [5.065, 5.673, 9.523], [1.25, 1.319, 11.735], [9.835, 0.806, 16.808], [4.384, 10.083, 9.862], [8.386, 6.611, 11.34], [7.973, 9.507, 11.575], [1.708, 10.411, 6.628], [7.702, 8.119, 7.562], [9.097, 1.572, 5.255], [2.878, 5.626, 11.678], [1.951, 4.464, 11.067], [4.488, 10.1, 8.225], [6.295, 1.896, 7.367], [0.455, 8.586, 10.186], [9.0, 0.693, 14.347], [5.653, 8.899, 6.05], [4.717, 10.113, 6.616], [10.487, 3.394, 6.558], [4.579, 1.029, 10.53], [5.348, 9.255, 12.408], [4.139, 6.027, 10.764], [4.576, 5.834, 23.278], [8.888, 8.449, 19.321], [1.18, 9.396, 16.648], [6.015, 9.337, 21.751], [5.808, 7.616, 15.911], [4.514, 2.007, 14.628], [2.375, 0.534, 16.889], [5.374, 10.002, 18.064], [10.094, 7.046, 18.398], [9.855, 6.16, 16.58], [6.151, 2.73, 19.675], [3.443, 5.531, 19.111], [2.134, 5.836, 23.226], [0.764, 2.336, 21.746], [9.826, 9.336, 23.277], [4.9, 0.587, 21.46], [0.738, 5.837, 19.607], [0.548, 4.81, 15.74], [9.786, 8.761, 17.129], [10.149, 7.586, 21.463], [2.326, 0.94, 19.003], [4.901, 7.585, 21.464], [1.064, 0.344, 13.056], [10.15, 4.087, 21.462], [8.523, 9.564, 15.789], [2.134, 2.336, 23.219], [1.329, 6.15, 14.651], [8.68, 4.085, 22.854], [6.017, 2.336, 21.756], [4.92, 4.128, 18.774], [9.826, 5.836, 23.277], [7.036, 7.43, 19.159], [6.311, 9.286, 19.675], [4.9, 4.085, 21.463], [2.176, 0.584, 21.264], [3.409, 2.747, 19.021], [0.765, 5.837, 21.751], [2.134, 9.34, 23.224], [3.428, 4.084, 22.852], [7.385, 2.339, 23.233], [7.428, 4.082, 21.27], [5.142, 7.815, 13.136], [1.844, 4.175, 19.101], [7.946, 3.626, 19.257], [7.428, 0.591, 21.27], [8.768, 1.883, 19.164], [7.427, 7.586, 21.27], [4.575, 9.335, 23.275], [3.428, 0.584, 22.849], [5.215, 1.415, 17.285], [6.014, 5.835, 21.753], [6.055, 5.716, 19.664], [3.429, 7.584, 22.853], [7.385, 9.339, 23.224], [2.484, 8.989, 15.171], [2.178, 4.088, 21.265], [7.381, 7.218, 17.18], [8.679, 7.585, 22.853], [9.828, 2.334, 23.274], [10.149, 0.585, 21.459], [5.076, 7.83, 18.0], [8.574, 5.7, 18.881], [4.575, 2.333, 23.278], [0.962, 2.4, 19.623], [7.484, 10.202, 17.428], [9.153, -0.005, 18.73], [7.385, 5.837, 23.226], [4.287, 6.586, 15.212], [6.75, 3.982, 17.622], [2.177, 7.586, 21.269], [0.765, 9.336, 21.75], [8.68, 0.585, 22.854], [4.299, 10.304, 13.11], [9.195, 2.269, 15.724], [9.261, 3.663, 16.988], [6.13, 4.524, 9.983], [1.657, 7.83, 17.872], [7.943, 5.369, 16.648], [4.448, 1.8, 12.351], [2.778, 7.239, 14.137], [1.654, 4.23, 17.165], [5.519, 2.723, 16.048], [-0.092, 3.179, 14.665], [0.682, 10.207, 18.915], [5.041, 9.544, 16.083], [3.258, 7.555, 19.081], [7.35, 2.587, 15.368], [3.684, 0.11, 15.168], [1.971, 7.013, 11.789], [4.463, 4.049, 16.753], [6.688, 5.708, 15.099], [5.592, 3.717, 12.474], [3.612, 9.83, 19.068], [5.415, 5.775, 13.569]]}, "run_times": ["melt and quench of 2 cells with the learned potential PET-MAD, 64 runs (166 atoms): 2,144 to 5,477 s each on 4 vCPUs (AMD EPYC, Intel Xeon).", "r²SCAN relaxation, 127 runs (166 atoms): 121 to 1,001 s each on 16 vCPUs (AMD EPYC, Intel Xeon).", "HSE06 single point, 4 runs (166 atoms): 422 to 528 s each on 16 vCPUs (AMD EPYC)."]}